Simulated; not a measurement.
{"material": "amorphous SiO₂/largely crystalline HfO₂ with an oxide layer of 50% Dy and 50% Sm", "family": "dipole layers between amorphous silica and largely crystalline hafnia", "design": {"dopant": "Dy", "codopant": "Sm", "share": 50}, "added_cations_1e14_per_cm2": {"Dy": 3.63, "Sm": 3.63}, "method": "Learned potentials made this structure. NEP89 quenched the two films, and PET-MAD relaxed them, and then, with every mass set to 25 u, melted the middle of the stack at 5000 K, held it at 3200 K for 4.5 ps, cooled it to 1400 K in 9 ps and then to 100 K, and relaxed it. r²SCAN in our DFT code at 500 eV (PAW, Γ point, dipole correction) then relaxed it for up to 12 steps, towards 0.12 eV/Å. Atoms tagged 0 stayed where the potentials put them, and those tagged 2 moved as one body. The undoped stacks' and crystalline oxides' values were calculated beforehand in our DFT code, with the same PAW files. A threshold shift is the vacuum step of a blank, which is the same stack with a layer of HfO₂, less this stack's. The learned potential is poor for open 4f shells, so it melted Y in place of Dy, and only the DFT relaxation tells the two apart. There Dy is trivalent, with its 4f electrons held in the core, so their levels are left out of the gap. The learned potential is poor for open 4f shells, so it melted Y in place of Sm, and only the DFT relaxation tells the two apart. There Sm is trivalent, with its 4f electrons held in the core, so their levels are left out of the gap.", "check_against_measurements": "This method missed its check: for six elements, differences between mean shifts were 0.32 V off, where 0.25 was allowed and predicting no change gives 0.44. That supports a large change's direction, and not its size. The other quantities are unchecked. Measured with Dy alone, in other stacks: about −0.25 V from a 1 nm cap, of which an unknown share reached the interface (Van Elshocht et al., Journal of Vacuum Science and Technology B 27, 209, 2009). No measured shift was compared for Sm.", "limits": "There is no silicon channel, gate metal or fixed charge, and the layer was put at the interface by hand. The potentials have no explicit long-range electrostatics. PET-MAD's energies favour large dipoles more than r²SCAN's do, so it probably exaggerates differences between layers. The slab's free faces can set its gap. The melt's height is fixed by an assumed volume for each oxide, which the added thickness mostly repeats.", "note": "This is one small glass. Its step scatters from glass to glass by 0.6 to 1.2 V, depending on the layer, so only the mean of many is a prediction. A state's shares are as our DFT code divides it among the atoms, and another division would give other shares.", "caution": "Some of these results are doubtful; see the notes after them.", "zero_of_the_shifts": "The blank only adds HfO₂ to HfO₂, which should shift nothing, yet its vacuum step lies 0.26 ± 0.05 V from that of the stack with no layer, for an unknown cause. So the zero of these shifts is unsure by about that much, and those from the blank were mostly more negative than the measured ones.", "threshold_shift_of_all_cells_V": {"mean": -0.524, "standard_error": 0.077, "cells": 128, "mean_from_the_stack_with_no_layer": -0.259}, "r2SCAN": {"vacuum_step_hafnia_less_silica_eV": -0.14, "slab_gap_eV": 4.408, "highest_filled_state_shares": {"O": 0.95, "Si": 0.0, "Hf": 0.04, "Sm": 0.0, "Dy": 0.0}, "lowest_empty_state_shares": {"O": 0.67, "Si": 0.19, "Hf": 0.08, "Sm": 0.05, "Dy": 0.01}, "threshold_shift_V": -1.361, "largest_force_left_eV_per_angstrom": 0.065, "dopants": {"Dy": {"effective_coordination_number": 5.09, "oxygen_bond_angstrom": 2.245, "share_of_its_oxygens_on_Si": 0.37, "share_of_its_oxygens_on_Hf": 0.68}, "Sm": {"effective_coordination_number": 5.71, "oxygen_bond_angstrom": 2.344, "share_of_its_oxygens_on_Si": 0.65, "share_of_its_oxygens_on_Hf": 0.45}}, "Si_O_Si_bridges": 40, "oxygens_on_one_Si": 16, "O_O_bonds": 0}, "structure_from_the_learned_potentials": {"cell_angstrom": [10.5, 10.5, 29.0], "elements": "O Si O O O O Si O O O Si O O O Si O O Si O Si O Si O O O Si O Si Si O Si Si O O O O Si O O O O O Si O O O O O Si Si Si Si O O O O O O O O Si O O Si Si Si O O Si O Si O O Hf O Hf Hf Hf Hf O Hf O Hf Hf O O Hf O Hf O Hf O Hf O O Hf O O O Hf O Hf O O O O O O O O O O Hf O O O O O O O O O O O Hf Hf Hf O Hf O O Hf O O O O Hf O Hf O Hf O O O O O Sm O O Sm O O O Dy Sm Sm O Dy O Dy O O O Dy", "tags": "01010000100110100100010101110100001000111101111011010101101111101001001111221122122112121211222211111221222112212122211112221221111212111222212111111111111111111111", "positions_angstrom": [[2.121, 7.28, 5.064], [6.335, 9.593, 9.553], [10.264, 1.556, 7.799], [9.318, 2.545, 14.045], [2.691, 8.242, 7.553], [8.355, 8.876, 6.618], [4.831, 10.38, 5.947], [0.05, 10.174, 5.838], [4.972, 3.09, 10.064], [6.27, 8.581, 8.186], [0.687, 0.964, 6.575], [2.499, 9.115, 11.129], [1.358, 2.758, 9.806], [10.127, 7.461, 5.435], [1.114, 8.326, 11.069], [0.096, 8.623, 7.85], [5.405, 4.219, 6.213], [4.769, 4.749, 9.801], [1.073, 3.748, 7.403], [0.381, 2.865, 8.558], [3.674, 9.359, 5.369], [8.717, 3.825, 10.399], [3.021, 3.514, 5.54], [7.738, 9.378, 10.391], [0.8, 4.905, 5.08], [9.865, 2.001, 12.655], [6.856, 7.136, 12.307], [6.953, 5.566, 11.902], [0.868, 6.426, 5.647], [3.189, 4.921, 9.988], [1.425, 3.586, 5.828], [3.498, 0.993, 8.17], [4.831, 1.484, 5.473], [4.603, 10.494, 7.54], [6.246, 0.74, 9.452], [6.742, 6.724, 6.456], [9.913, 8.779, 6.388], [4.023, 2.496, 7.772], [3.315, 0.709, 9.748], [5.342, 6.831, 16.781], [6.645, 8.856, 14.486], [9.664, 3.239, 11.568], [6.857, 8.356, 6.7], [3.206, 5.582, 17.154], [0.847, 7.258, 12.197], [9.771, 3.991, 9.139], [5.607, 5.352, 11.038], [1.055, 6.288, 7.266], [4.312, 5.89, 15.941], [7.52, 7.943, 13.535], [1.317, 7.613, 8.156], [8.937, 9.722, 11.439], [0.813, 2.128, 5.425], [9.075, 0.749, 11.932], [2.126, 0.716, 7.318], [3.813, 0.619, 12.218], [7.811, 4.487, 16.576], [6.137, 9.443, 5.704], [6.23, 1.823, 11.996], [1.302, 7.306, 9.726], [3.744, 10.123, 10.97], [8.781, 8.803, 12.801], [0.376, 5.699, 14.439], [5.452, 5.758, 6.827], [6.25, 2.069, 10.435], [3.242, 7.932, 6.035], [4.287, 6.706, 6.22], [5.02, 9.246, 10.468], [4.372, 2.923, 6.229], [5.309, 5.519, 8.433], [6.296, 3.817, 16.583], [10.366, 9.307, 10.778], [4.418, 4.475, 20.248], [6.316, 3.069, 19.882], [2.621, 3.295, 21.915], [4.371, 4.709, 22.401], [8.882, 5.225, 18.531], [9.671, 1.352, 19.673], [4.371, 9.957, 22.415], [6.125, 5.821, 22.121], [6.153, 9.108, 19.686], [9.62, 3.292, 21.919], [0.871, 4.707, 22.401], [4.662, 5.93, 18.778], [1.742, 4.368, 19.228], [2.621, 0.569, 22.119], [9.663, 8.397, 19.626], [4.37, 8.583, 23.886], [1.43, 6.16, 18.374], [7.867, 3.334, 23.874], [1.776, 1.288, 14.768], [3.497, 3.141, 13.492], [9.622, 2.041, 23.503], [2.62, 8.543, 21.931], [4.368, 3.337, 23.872], [0.872, 9.955, 22.415], [10.299, 6.298, 19.651], [0.63, 1.319, 16.526], [1.177, 1.822, 19.658], [0.972, 3.114, 17.491], [2.578, 10.079, 17.656], [7.873, 4.707, 22.404], [0.871, 6.141, 23.932], [1.19, 9.82, 14.908], [4.372, 0.898, 23.931], [6.118, 3.297, 21.917], [6.119, 8.545, 21.931], [3.044, 6.969, 19.353], [7.716, 1.741, 19.925], [0.872, 0.897, 23.933], [0.874, 3.336, 23.872], [0.797, 8.143, 18.212], [2.621, 7.288, 23.51], [7.77, 4.632, 20.118], [7.877, 6.141, 23.935], [9.621, 0.564, 22.124], [6.123, 0.57, 22.121], [1.536, 3.327, 15.44], [5.849, 4.168, 18.125], [6.086, 9.704, 17.787], [8.372, 7.221, 18.294], [9.622, 5.819, 22.117], [9.619, 8.541, 21.93], [4.371, 6.142, 23.93], [0.559, 9.82, 16.915], [7.87, 9.955, 22.417], [6.122, 2.045, 23.502], [9.644, 3.025, 18.505], [2.93, 2.81, 19.784], [2.925, 2.564, 17.77], [4.736, 1.877, 19.478], [2.622, 2.046, 23.5], [9.644, 10.306, 18.393], [2.62, 5.822, 22.116], [0.619, 9.711, 20.375], [8.237, 5.313, 10.831], [2.114, 4.712, 14.123], [7.872, 0.896, 23.936], [9.623, 7.288, 23.51], [0.871, 8.583, 23.886], [6.123, 7.29, 23.512], [5.878, 7.216, 19.484], [7.866, 8.581, 23.888], [0.098, 5.076, 17.234], [1.646, 4.349, 12.248], [8.026, 9.51, 20.299], [7.327, 8.287, 16.518], [3.669, 0.982, 15.229], [3.428, 6.165, 14.63], [2.822, 2.538, 11.481], [7.546, 2.887, 9.891], [0.977, 1.625, 12.831], [4.433, 9.848, 20.297], [5.205, 1.964, 13.943], [10.474, 7.868, 14.265], [1.127, 5.135, 10.467], [9.539, 8.773, 16.067], [2.536, 9.089, 19.583], [5.227, 4.562, 15.582], [8.897, 4.636, 14.595], [7.225, 4.614, 13.152], [8.373, 6.915, 14.488], [6.092, 2.267, 16.164], [4.371, 0.856, 17.344]]}, "structure_after_r2SCAN": {"cell_angstrom": [10.5, 10.5, 29.0], "elements": "O Si O O O O Si O O O Si O O O Si O O Si O Si O Si O O O Si O Si Si O Si Si O O O O Si O O O O O Si O O O O O Si Si Si Si O O O O O O O O Si O O Si Si Si O O Si O Si O O Hf O Hf Hf Hf Hf O Hf O Hf Hf O O Hf O Hf O Hf O Hf O O Hf O O O Hf O Hf O O O O O O O O O O Hf O O O O O O O O O O O Hf Hf Hf O Hf O O Hf O O O O Hf O Hf O Hf O O O O O Sm O O Sm O O O Dy Sm Sm O Dy O Dy O O O Dy", "tags": "01010000100110100100010101110100001000111101111011010101101111101001001111221122122112121211222211111221222112212122211112221221111212111222212111111111111111111111", "positions_angstrom": [[2.121, 7.28, 5.064], [6.382, 9.533, 9.563], [10.264, 1.556, 7.799], [9.327, 2.344, 14.004], [2.691, 8.242, 7.553], [8.355, 8.876, 6.618], [4.831, 10.38, 5.947], [0.05, 10.174, 5.838], [5.086, 3.035, 9.966], [6.27, 8.581, 8.186], [0.687, 0.964, 6.575], [2.541, 8.982, 11.095], [1.385, 2.676, 9.771], [10.127, 7.461, 5.435], [1.159, 8.209, 11.04], [0.096, 8.623, 7.85], [5.405, 4.219, 6.213], [4.824, 4.688, 9.785], [1.073, 3.748, 7.403], [0.381, 2.865, 8.558], [3.674, 9.359, 5.369], [8.786, 3.743, 10.448], [3.021, 3.514, 5.54], [7.788, 9.272, 10.371], [0.8, 4.905, 5.08], [9.936, 1.846, 12.628], [6.895, 7.038, 12.277], [7.02, 5.468, 11.89], [0.868, 6.426, 5.647], [3.25, 4.794, 10.02], [1.425, 3.586, 5.828], [3.498, 0.993, 8.17], [4.831, 1.484, 5.473], [4.603, 10.494, 7.54], [6.307, 0.667, 9.444], [6.742, 6.724, 6.456], [9.913, 8.779, 6.388], [4.023, 2.496, 7.772], [3.374, 0.616, 9.746], [5.524, 6.224, 16.751], [6.726, 8.681, 14.512], [9.785, 3.165, 11.588], [6.857, 8.356, 6.7], [3.368, 4.952, 17.078], [0.912, 7.05, 12.088], [9.778, 3.953, 9.153], [5.679, 5.252, 11.021], [1.055, 6.288, 7.266], [4.5, 5.305, 15.904], [7.579, 7.808, 13.514], [1.317, 7.613, 8.156], [8.973, 9.614, 11.431], [0.813, 2.128, 5.425], [9.085, 0.663, 11.852], [2.126, 0.716, 7.318], [3.84, 0.39, 12.269], [7.95, 3.968, 16.553], [6.137, 9.443, 5.704], [6.12, 1.725, 11.971], [1.336, 7.25, 9.689], [3.785, 9.988, 10.964], [8.82, 8.698, 12.788], [0.459, 5.371, 14.479], [5.452, 5.758, 6.827], [6.298, 1.989, 10.428], [3.242, 7.932, 6.035], [4.287, 6.706, 6.22], [5.075, 9.152, 10.46], [4.372, 2.923, 6.229], [5.309, 5.519, 8.433], [6.471, 3.23, 16.557], [10.414, 9.193, 10.799], [4.6, 3.818, 20.225], [6.471, 2.416, 19.861], [2.814, 2.569, 21.898], [4.565, 3.984, 22.384], [9.046, 4.642, 18.553], [9.838, 0.827, 19.732], [4.564, 9.231, 22.397], [6.319, 5.096, 22.103], [6.329, 8.424, 19.706], [9.813, 2.566, 21.902], [1.064, 3.981, 22.384], [4.81, 5.271, 18.748], [1.918, 3.781, 19.204], [2.814, -0.156, 22.101], [9.861, 7.787, 19.621], [4.563, 7.857, 23.869], [1.576, 5.588, 18.351], [8.061, 2.608, 23.856], [1.898, 0.901, 14.724], [3.475, 2.737, 13.64], [9.815, 1.315, 23.486], [2.814, 7.817, 21.914], [4.561, 2.612, 23.854], [1.066, 9.229, 22.397], [10.481, 5.704, 19.65], [0.769, 0.82, 16.503], [1.344, 1.218, 19.692], [1.104, 2.576, 17.488], [2.755, 9.514, 17.664], [8.066, 3.981, 22.387], [1.064, 5.415, 23.914], [1.354, 9.428, 14.889], [4.565, 0.172, 23.914], [6.312, 2.571, 21.9], [6.312, 7.819, 21.914], [3.218, 6.335, 19.302], [7.861, 1.093, 19.927], [1.065, 0.171, 23.916], [1.067, 2.61, 23.854], [0.989, 7.556, 18.153], [2.815, 6.562, 23.493], [7.93, 3.973, 20.102], [8.07, 5.415, 23.917], [9.814, -0.162, 22.106], [6.317, -0.156, 22.103], [1.565, 2.874, 15.464], [5.99, 3.527, 18.09], [6.181, 9.136, 17.85], [8.557, 6.63, 18.291], [9.816, 5.094, 22.099], [9.813, 7.815, 21.912], [4.565, 5.416, 23.913], [0.752, 9.353, 16.953], [8.063, 9.229, 22.399], [6.315, 1.319, 23.484], [9.804, 2.474, 18.542], [3.096, 2.199, 19.746], [3.054, 1.971, 17.739], [4.886, 1.235, 19.427], [2.816, 1.32, 23.483], [9.882, 9.784, 18.46], [2.813, 5.096, 22.098], [0.845, 9.002, 20.375], [8.315, 5.244, 10.832], [2.185, 4.328, 14.242], [8.065, 0.17, 23.919], [9.816, 6.562, 23.493], [1.065, 7.857, 23.869], [6.316, 6.564, 23.495], [6.049, 6.537, 19.422], [8.06, 7.856, 23.87], [0.234, 4.522, 17.232], [1.804, 4.174, 12.335], [8.207, 8.832, 20.279], [7.474, 7.799, 16.53], [3.764, 0.531, 15.228], [3.629, 5.682, 14.61], [2.988, 2.437, 11.448], [7.65, 2.756, 9.979], [1.003, 1.386, 12.819], [4.624, 9.165, 20.305], [5.238, 1.598, 14.011], [10.605, 7.586, 14.233], [1.124, 5.071, 10.582], [9.708, 8.344, 16.137], [2.741, 8.444, 19.564], [5.406, 3.962, 15.518], [8.938, 4.39, 14.587], [7.316, 4.48, 13.098], [8.422, 6.702, 14.398], [6.271, 1.688, 16.128], [4.525, 0.27, 17.321]]}, "notes_on_the_results": {"known_limit": "Where our DFT code holds a lanthanide's 4f shell in the core, it uses pslibrary's PAW files with an added f projector. That projector was set by agreement with VASP, so a repeat in VASP isn't wholly independent. "}, "run_times": ["melt and quench of 2 cells with the learned potential PET-MAD, 64 runs (164 atoms): 3,714 to 6,602 s each on 4 vCPUs (AMD EPYC).", "r²SCAN relaxation in our DFT code, 128 runs (164 atoms): 125 to 1,239 s each on 16 vCPUs (AMD EPYC, Intel Xeon).", "HSE06 single point in our DFT code, 4 runs (164 atoms): 522 to 854 s each on 16 vCPUs (AMD EPYC, Intel Xeon)."]}